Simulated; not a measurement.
{"formula": "La5Au2Sn", "space_group": "I4/mcm", "property": "a calculation that gave no result", "of": {"calculation": "magnetocrystalline anisotropy", "settings": {"functional": "r2SCAN", "self-consistent": false}}, "method": {"name": "magnetocrystalline anisotropy, for the crystal as relaxed in r²SCAN", "program": "dft"}, "caution": "The crystal's structure or ground state is in some doubt; see the notes after the results.", "structure": {"cell": {"a": 8.451, "c": 13.936}, "sites": [["La", "4c", 0, 0, 0], ["La", "16l", 0.1587, 0.6587, 0.1444], ["Au", "8h", 0.3655, 0.8655, 0], ["Sn", "4a", 0, 0, 0.25]], "relaxed_in": "r²SCAN", "starting_structure": "a calculated one from the Alexandria database"}, "ground_state": {"method": "r²SCAN", "program": "dft", "energy_above_hull_meV_per_atom": 14, "magnetic_order": "ferromagnetic"}, "notes_on_the_results": {"notes": ["The anisotropy is not settled, since the spins' response to spin–orbit coupling could not be solved.", "The remaining notes are on the crystal's structure and ground state.", "DFT often gives a metal weak moments that the real one lacks, so this one's may not be real."]}, "run_times": {"this_calculation": ["r²SCAN single point with force-theorem magnetic anisotropy, stopped by an error (16 atoms, 75 k-points, spin-polarised): 71 s on 16 vCPUs (Intel Xeon)."]}}